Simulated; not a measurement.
{"material": "amorphous Ni₆₁Si₂₃Mg₁₆", "nominal_atomic_percent": {"Mg": 16.0, "Ni": 61.0, "Si": 23.0}, "how_its_cells_were_made": "The learned potential PET-MAD-S 1.6 cooled 6 melts of about 100 atoms (starting temperature 1700 to 1900 K) at 19 to 21 K/ps, with its pressure corrected to DFT's, to 45% of their starting temperature, and then to 300 K in a few ps. VASP, in r²SCAN at one k-point, without spin, then relaxed each glass's atoms and volume at 0 K. So fast a quench leaves more disorder than a real glass has, and the composition may really crystallise or unmix.", "cell": "Number 1 of 6. One cell's values scatter about the glass's.", "atoms_in_the_cell": {"Mg": 16, "Ni": 61, "Si": 23}, "structure": {"method": "A learned potential's quench, relaxed in r²SCAN by VASP.", "cubic_cell_side_angstrom": 10.621, "positions_angstrom": {"Mg": [[8.67, 5.22, 2.18], [1.37, 1.09, 5.75], [3.54, 6.95, 8.24], [1.62, 1.54, 0.98], [5.35, 5.94, 10.59], [6.0, 5.75, 3.11], [6.7, 10.2, 1.79], [5.98, 9.08, 4.37], [1.12, 5.12, 8.36], [8.87, 9.0, 8.45], [7.71, 4.41, 10.07], [8.58, 9.53, 5.6], [5.55, 6.79, 6.02], [0.75, 7.9, 9.7], [10.15, 7.17, 4.36], [3.82, 9.8, 2.36]], "Ni": [[8.14, 2.72, 1.4], [3.82, 9.38, 8.82], [4.17, 1.78, 1.59], [4.05, 7.48, 3.89], [10.51, 3.51, 1.79], [6.21, 1.6, 0.31], [4.66, 10.44, 0.07], [5.85, 3.88, 1.37], [8.99, 9.22, 2.82], [8.15, 1.81, 9.54], [8.08, 7.31, 6.5], [8.54, 3.45, 5.83], [0.23, 7.63, 7.09], [7.78, 0.82, 3.79], [0.59, 9.38, 5.2], [6.17, 8.4, 10.24], [10.52, 4.41, 4.16], [8.25, 6.95, 10.25], [7.54, 5.09, 7.31], [0.23, 10.25, 7.55], [10.4, 0.31, 9.92], [1.5, 3.85, 10.56], [3.94, 2.03, 5.51], [9.79, 5.45, 6.37], [0.75, 2.1, 3.52], [9.75, 0.93, 1.7], [7.65, 0.62, 7.38], [3.29, 0.67, 7.37], [3.77, 5.68, 2.05], [9.95, 7.33, 1.37], [7.74, 7.38, 3.86], [5.41, 5.21, 8.11], [2.24, 3.59, 4.82], [1.4, 10.32, 2.9], [3.4, 4.3, 8.97], [5.53, 3.35, 9.63], [2.19, 9.76, 0.35], [8.61, 9.4, 0.32], [2.5, 7.27, 5.79], [2.6, 6.08, 10.53], [0.36, 3.3, 6.45], [3.45, 4.98, 6.59], [1.06, 2.22, 8.72], [5.17, 0.78, 3.92], [10.09, 5.33, 10.41], [3.47, 1.9, 9.66], [1.9, 7.75, 1.7], [3.18, 10.15, 4.82], [6.57, 2.01, 5.61], [9.43, 1.32, 5.62], [9.46, 3.79, 8.38], [1.79, 6.06, 3.59], [2.3, 3.73, 2.4], [4.27, 8.9, 6.48], [7.21, 3.62, 3.75], [5.32, 7.81, 1.86], [6.3, 9.17, 7.76], [4.59, 3.35, 3.49], [5.53, 1.04, 8.54], [4.83, 3.0, 7.39], [5.71, 4.34, 5.53]], "Si": [[7.89, 5.47, 5.04], [10.03, 2.72, 10.4], [9.69, 1.59, 7.82], [3.79, 5.25, 4.4], [6.28, 2.03, 2.53], [9.19, 2.65, 3.53], [3.71, 3.81, 0.57], [2.01, 8.37, 3.86], [9.31, 6.27, 8.37], [2.56, 2.97, 7.21], [3.76, 8.12, 0.19], [7.59, 7.73, 1.62], [1.26, 5.45, 5.73], [0.93, 5.57, 1.56], [2.95, 1.57, 3.51], [10.07, 0.24, 3.84], [5.33, 0.29, 6.33], [6.98, 10.44, 9.69], [7.13, 2.9, 7.74], [6.77, 7.02, 8.46], [0.1, 9.49, 1.2], [1.94, 0.16, 9.09], [2.11, 9.16, 7.01]]}}, "density": {"method": "The volume that VASP's r²SCAN gave after the learned potential's quench.", "known_error": "Against 31 measured amorphous metals it was 3% high on average, and its root-mean-square error in a change was 9%.", "g_per_cm3": 6.4}, "resistivity": {"method": "Calculated by the Kubo–Greenwood formula, in r²SCAN without spin, by our plane-wave PAW DFT code, at 500 eV on a shifted 3×3×3 mesh. The formula's delta function is broadened to a half-width of 0.1 eV at 1/e of its height. The conductivity is averaged over the axes. The structure is VASP's relaxed one, with no thermal motion, so the temperature enters only by the Fermi function. Spin–orbit coupling, localisation beyond the cell, and a real sample's impurities, voids and surfaces are left out.", "known_error": "It narrowly missed our bar on 93 measured amorphous metals with under 40% of Mn, Fe and Co. It was about 10% low on average, and the root-mean-square error of the logarithm was 26% (32% among films), against 53% for one constant. By a split made afterwards, the 71 that are based on transition metals give 21% against 28%, with 83% of clearly different pairs in the right order, where our bar is 85%. All ten that measure over 300 µΩ cm came out at 0.4 to 0.7 of that. Only one of the 93 held nitrogen, and none was a boride or phosphide of an early transition metal.", "at_300_k_microohm_cm": 138.0, "at_other_broadenings_microohm_cm": {"0.05 eV": 152.0, "0.2 eV": 133.0, "0.4 eV": 144.0}, "notes_on_the_results": {"cautions": ["Among the checked alloys that were calculated at 100 to 200 µΩ cm, one constant did as well as this method (22%), so a small difference from another such alloy may not be real."]}}, "density_of_states": {"method": "Our sums over the same levels, in r²SCAN without spin, by our plane-wave PAW DFT code, each broadened by exp(−x²/s²) with s = 0.15 eV, and counting both spins.", "known_error": "It wasn't checked against measurements. A measured Sommerfeld coefficient is larger than the bare one, by the electrons' coupling to vibrations and spins.", "at_the_fermi_level_per_ev_and_atom": 0.53}, "run_times": ["r²SCAN ground state and Kubo–Greenwood sums in our DFT code (100 atoms): 184 s on 16 vCPUs (AMD EPYC)."]}